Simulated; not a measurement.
{"formula": "Sc3PdGa3", "space_group": "C2/m", "property": "electric field gradients and quadrupole couplings", "method": {"name": "r²SCAN", "program": "our DFT code", "known_error": "In our tests on 74 crystals, 83 quadrupole couplings of various elements lay typically 10% from the measured ones, and within 25% four times in five, though small ones can be far off."}, "notes": ["The gradients are for atoms at rest. Vzz is the tensor's principal value of largest size. A coupling is the size of eQVzz/h, for the isotope's tabulated quadrupole moment Q (Stone, IAEA, INDC(NDS)-0833, 2021). A site's number counts its element's sites in the structure's order.", "The gradient at Pd is what is left of large parts that cancel. In our repeats of gradients over 0.3 × 10²¹ V/m² that passed our other checks, our DFT code's and VASP's sizes differed by over a quarter at 3 of 36 sites of Pd and 12 of 55 of Pt."], "caution": "Some of these results are doubtful; see the notes after them.", "structure": {"cell": {"a": 10.135, "b": 4.126, "c": 13.443, "beta": 108.92}, "sites": [["Sc", "4i", 0.0281, 0, 0.38], ["Sc", "4i", 0.105, 0, 0.9255], ["Sc", "4i", 0.2305, 0, 0.2287], ["Pd", "4i", 0.2601, 0, 0.6128], ["Ga", "4i", 0.3682, 0, 0.4585], ["Ga", "4i", 0.3872, 0, 0.9245], ["Ga", "4i", 0.4833, 0, 0.7718]], "relaxed_in": "r²SCAN", "starting_structure": "a calculated one from the Alexandria database"}, "values": {"sites": {"Sc1": {"Vzz_1e21_V_per_m2": 1.46, "asymmetry": 0.88, "isotope": "45Sc", "quadrupole_coupling_size_MHz": 7.75, "highest_NQR_line_MHz": 1.52}, "Sc2": {"Vzz_1e21_V_per_m2": 0.78, "asymmetry": 0.51, "isotope": "45Sc", "quadrupole_coupling_size_MHz": 4.14, "highest_NQR_line_MHz": 0.863}, "Sc3": {"Vzz_1e21_V_per_m2": -1.33, "asymmetry": 0.65, "isotope": "45Sc", "quadrupole_coupling_size_MHz": 7.07, "highest_NQR_line_MHz": 1.45}, "Pd": {"Vzz_1e21_V_per_m2": 6.64, "asymmetry": 0.46, "isotope": "105Pd", "quadrupole_coupling_size_MHz": 106, "highest_NQR_line_MHz": 30.6}, "Ga1": {"Vzz_1e21_V_per_m2": -5.74, "asymmetry": 0.91, "Vzz_axis": "along b", "isotope": "69Ga", "quadrupole_coupling_size_MHz": 23.7, "highest_NQR_line_MHz": 13.4}, "Ga2": {"Vzz_1e21_V_per_m2": 3.24, "asymmetry": 0.48, "Vzz_axis": "at 33° to its shortest bond (to Ga)", "isotope": "69Ga", "quadrupole_coupling_size_MHz": 13.4, "highest_NQR_line_MHz": 6.94}, "Ga3": {"Vzz_1e21_V_per_m2": 3.02, "asymmetry": 0.1, "Vzz_axis": "towards a neighbouring Ga", "isotope": "69Ga", "quadrupole_coupling_size_MHz": 12.5, "highest_NQR_line_MHz": 6.25}}}, "ground_state": {"method": "r²SCAN", "program": "our DFT code", "energy_above_hull_meV_per_atom": 15, "magnetic_order": "none"}, "notes_on_the_results": {"notes": ["By Löwdin's projections, Ga1's p orbital along the axis of Vzz holds 0.95 electrons, and the two across it 0.84 each on average; Ga2's p orbital along the axis of Vzz holds 0.80 electrons, and the two across it 0.98 each on average; Ga3's p orbital along the axis of Vzz holds 0.81 electrons, and the two across it 0.99 each on average. These counts move charge from anions to cations, so they compare only between sites with like neighbours, and to about 0.03 electron. In our tests an imbalance of under 0.2 electron followed the gradient poorly.", "At Sc1, Sc2, Sc3 and Pd, a coarser mesh of k-points may change the gradient by up to a quarter, or by 0.04 × 10²¹ V/m² where it is small.", "Where the asymmetry is near 1, Vzz's sign and axis say little."]}, "run_times": {"this_property": ["Our DFT code, r²SCAN single point with electric field gradients, 2 runs (14 atoms): 20 s (400 k-points) and 34 s (800 k-points) on 16 vCPUs (AMD EPYC).", "Our DFT code, r²SCAN single point (14 atoms, 400 k-points): 32 s on 16 vCPUs (AMD EPYC).", "Together these used 23 vCPU-minutes."]}}